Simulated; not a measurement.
{"formula": "Ag2PSe3", "space_group": "P2_12_12_1", "property": "band gap under pressure", "method": {"name": "r²SCAN, from cells of slightly less and more volume with the shape and atoms relaxed, at 0 K", "program": "dft", "known_error": "In our tests of r²SCAN on nine mostly stiff crystals without moments, the gap's dE/d ln V was on average 1.0 eV from the measured one and its dE/dP 7 meV per GPa, though a soft crystal's error per GPa can be many times that."}, "notes": ["The remaining notes are on the crystal's structure and ground state.", "r²SCAN puts Cu's and Ag's filled d levels too high, so such a compound's gap is typically 0.6 to 1.1 eV too narrow, and can close."], "caution": "Some of these results are doubtful; see the notes after them.", "structure": {"cell": {"a": 6.583, "b": 11.653, "c": 14.475}, "sites": [["Ag", "4a", 0.0325, 0.1966, 0.1094], ["Ag", "4a", 0.081, 0.3834, 0.6256], ["Ag", "4a", 0.0884, 0.6391, 0.6122], ["Ag", "4a", 0.2279, 0.2883, 0.3715], ["P", "4a", 0.07, 0.0049, 0.4558], ["P", "4a", 0.1112, 0.9707, 0.2991], ["Se", "4a", 0.0831, 0.6753, 0.0367], ["Se", "4a", 0.1103, 0.363, 0.9859], ["Se", "4a", 0.1288, 0.9868, 0.0187], ["Se", "4a", 0.1937, 0.4725, 0.2616], ["Se", "4a", 0.2051, 0.8831, 0.745], ["Se", "4a", 0.2364, 0.1962, 0.7867]], "relaxed_in": "r²SCAN", "starting_structure": "a measured one from the Crystallography Open Database"}, "values": {"gap_slope_with_pressure_meV_per_GPa": 28.9, "gap_slope_with_log_volume_eV": -0.94, "least_direct_gap_slope_with_log_volume_eV": null, "hydrostatic_bulk_modulus_GPa": 32.5}, "ground_state": {"method": "r²SCAN", "program": "dft", "energy_above_hull_meV_per_atom": 0, "band_gap_eV": 1.35, "magnetic_order": "none"}, "notes_on_the_results": {"notes": ["With 2% less and more volume (steps of 0.02 in ln V), and the shape and atoms relaxed, the pressure changes by +0.71 and −0.59 GPa, which is a bulk modulus of 32.5 GPa. Each 1% of volume changes a by 0.19%, b by 0.24% and c by 0.57%.", "The r²SCAN gap changes by +22 meV when squeezed and by −16 meV when stretched, so dE/d ln V is −0.94 eV and dE/dP is 28.9 meV per GPa.", "The least direct gap changes by +28 meV when squeezed and by −15 meV when stretched. Those make no single slope. The squeezed side alone gives a dE/d ln V of −1.38 eV and the stretched side −0.74, and neither counts as a result.", "A slope of under 1 eV in the volume is within the method's error, so even its sign is unsure."]}, "run_times": {"this_property": ["r²SCAN relaxation in a fixed cell, 6 runs (48 atoms, 40 k-points): from 2.8 min (5 steps) to 6.7 min (7 steps) on 16 vCPUs (Intel Xeon), summing to 28 min.", "r²SCAN single point with band energies, 3 runs (48 atoms, 8 k-points, bands at 42 k-points): 2.5 to 2.8 min each on 16 vCPUs (Intel Xeon), summing to 8.0 min.", "Together these used 9.6 vCPU-hours."]}}